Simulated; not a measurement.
{"series": "On the (110) face of a rutile difluoride, SiCl(CH₃)₃ hands one Cl to a metal atom, and leaves with one of the surface's halogen atoms", "what_changes": "the compound", "about": "These values are gathered from the members' own records, and the series may have further members that aren't given here. A pair of members is compared in the methods that have both. The methods disagree on it if two put it in opposite orders, each by more than any stated margin, and it's otherwise too close to tell if one is within that margin. Signs are counted likewise. A percentage is null where the mean size is within the margin. Agreement between methods doesn't show that they're right.", "quantities": [{"quantity": "the barrier from the lowest earlier minimum on the surface to the saddle, in eV", "methods_and_checks": ["A model of a step in thermal atomic layer etching. Materials and reagents are varied systematically, so this pair needn't be a known or workable etch. A star marks what is bound to the surface. Each gas is the one written molecule, though some would condense or form dimers, as those of Al and Ga do strongly. Plane-wave PAW DFT on slabs in the DFT code, with no zero-point terms. A learned potential proposed the structures, r²SCAN+rVV10 converged them, and any other method is a single point on those. This sort missed our check against the temperatures at which chlorosilanes begin to exchange Cl for F on fluoride powders, which tests only an order. Over 14 cases, the path's highest point over the free reagent in r²SCAN+rVV10 put 16 of 22 like pairs (73%) in the measured order, where the mark was 75% and chance gives 50%. No other reagent or sort of surface was tested. Si(CH₃)₄, which doesn't react, lay above SiCl₄ on 5 of the 5 fluorides that have both values, where the mark was 5 of 6. No single step's measured barrier was found. RPBE has no dispersion term, so can put a state that dispersion binds, as it does a large adsorbed molecule, far too high. The methods' agreement is therefore also counted without it. A search with twice the effort and another seed led DFT to a highest saddle or a product over 0.1 eV lower in 8 of 28 repeated cases (by up to 1.19 eV), and to another sort of outcome in 3. On bare oxides alone, it found a lower one in 4 of 7. "], "members": [{"member": "MgF₂", "note": "F* + SiCl(CH₃)₃ → Cl* + SiF(CH₃)₃. Si goes to a bridging F that isn't bonded to that Mg atom. Once the gas had left, the ligand moved to another atom.", "r²SCAN+rVV10": 0.96, "HSE06-D3(BJ)": 0.99, "rev-vdW-DF2": 0.9, "RPBE": 1.0, "ωB97M-V": 0.94}, {"member": "ZnF₂", "note": "F* + SiCl(CH₃)₃ → Cl* + SiF(CH₃)₃. Si goes to a bridging F that isn't bonded to that Zn atom.", "r²SCAN+rVV10": 0.93, "HSE06-D3(BJ)": 0.92, "rev-vdW-DF2": 0.86, "RPBE": 0.87, "ωB97M-V": 0.89}], "agreement": {"margin": 0.03, "all methods but RPBE": {"on_each_member's_sign": {"agree": 2, "disagree": 0}, "on_each_pair's_order": {"agree": 0, "disagree": 0, "too_close_to_tell": 1}}, "all methods": {"on_each_member's_sign": {"agree": 2, "disagree": 0}, "on_each_pair's_order": {"agree": 0, "disagree": 0, "too_close_to_tell": 1}}, "HSE06-D3(BJ) against r²SCAN+rVV10": {"on_each_member's_sign": {"agree": 2, "disagree": 0}, "on_each_pair's_order": {"agree": 0, "disagree": 0, "too_close_to_tell": 1}, "mean_difference": 0.01, "mean_absolute_difference_as_percent_of_the_mean_size": 2.1, "mean_absolute_difference_in_changes_between_members_as_percent_of_their_mean_size": null}, "rev-vdW-DF2 against r²SCAN+rVV10": {"on_each_member's_sign": {"agree": 2, "disagree": 0}, "on_each_pair's_order": {"agree": 0, "disagree": 0, "too_close_to_tell": 1}, "mean_difference": -0.065, "mean_absolute_difference_as_percent_of_the_mean_size": 6.9, "mean_absolute_difference_in_changes_between_members_as_percent_of_their_mean_size": null}, "ωB97M-V against r²SCAN+rVV10": {"on_each_member's_sign": {"agree": 2, "disagree": 0}, "on_each_pair's_order": {"agree": 0, "disagree": 0, "too_close_to_tell": 1}, "mean_difference": -0.03, "mean_absolute_difference_as_percent_of_the_mean_size": 3.2, "mean_absolute_difference_in_changes_between_members_as_percent_of_their_mean_size": null}, "RPBE against r²SCAN+rVV10": {"on_each_member's_sign": {"agree": 2, "disagree": 0}, "on_each_pair's_order": {"agree": 0, "disagree": 0, "too_close_to_tell": 1}, "mean_difference": -0.01, "mean_absolute_difference_as_percent_of_the_mean_size": 5.3, "mean_absolute_difference_in_changes_between_members_as_percent_of_their_mean_size": null}}}, {"quantity": "the largest rise on the whole way from the reactants to the products, any desorption included, in eV", "methods_and_checks": ["A model of a step in thermal atomic layer etching. Materials and reagents are varied systematically, so this pair needn't be a known or workable etch. A star marks what is bound to the surface. Each gas is the one written molecule, though some would condense or form dimers, as those of Al and Ga do strongly. Plane-wave PAW DFT on slabs in the DFT code, with no zero-point terms. A learned potential proposed the structures, r²SCAN+rVV10 converged them, and any other method is a single point on those. This sort missed our check against the temperatures at which chlorosilanes begin to exchange Cl for F on fluoride powders, which tests only an order. Over 14 cases, the path's highest point over the free reagent in r²SCAN+rVV10 put 16 of 22 like pairs (73%) in the measured order, where the mark was 75% and chance gives 50%. No other reagent or sort of surface was tested. Si(CH₃)₄, which doesn't react, lay above SiCl₄ on 5 of the 5 fluorides that have both values, where the mark was 5 of 6. No single step's measured barrier was found. RPBE has no dispersion term, so can put a state that dispersion binds, as it does a large adsorbed molecule, far too high. The methods' agreement is therefore also counted without it. A search with twice the effort and another seed led DFT to a highest saddle or a product over 0.1 eV lower in 8 of 28 repeated cases (by up to 1.19 eV), and to another sort of outcome in 3. On bare oxides alone, it found a lower one in 4 of 7. "], "members": [{"member": "MgF₂", "note": "F* + SiCl(CH₃)₃ → Cl* + SiF(CH₃)₃. Si goes to a bridging F that isn't bonded to that Mg atom. Once the gas had left, the ligand moved to another atom. In r²SCAN+rVV10 it is the leaving molecule's desorption (with any later settling of the surface), after the exchange, from the most strongly bound state that a separate search found, into which no path was calculated. Along the path alone it's 0.96 eV.", "r²SCAN+rVV10": 1.41, "HSE06-D3(BJ)": 1.42, "rev-vdW-DF2": 1.21, "RPBE": 1.0, "ωB97M-V": 1.38}, {"member": "ZnF₂", "note": "F* + SiCl(CH₃)₃ → Cl* + SiF(CH₃)₃. Si goes to a bridging F that isn't bonded to that Zn atom. In r²SCAN+rVV10 it is the leaving molecule's desorption (with any later settling of the surface), after the exchange, from the most strongly bound state that a separate search found, into which no path was calculated. Along the path alone it's 0.93 eV.", "r²SCAN+rVV10": 1.22, "HSE06-D3(BJ)": 1.11, "rev-vdW-DF2": 0.95, "RPBE": 1.01, "ωB97M-V": 1.17}], "agreement": {"margin": 0.03, "all methods but RPBE": {"on_each_member's_sign": {"agree": 2, "disagree": 0}, "on_each_pair's_order": {"agree": 1, "disagree": 0}}, "all methods": {"on_each_member's_sign": {"agree": 2, "disagree": 0}, "on_each_pair's_order": {"agree": 0, "disagree": 0, "too_close_to_tell": 1}}, "HSE06-D3(BJ) against r²SCAN+rVV10": {"on_each_member's_sign": {"agree": 2, "disagree": 0}, "on_each_pair's_order": {"agree": 1, "disagree": 0}, "mean_difference": -0.05, "mean_absolute_difference_as_percent_of_the_mean_size": 4.6, "mean_absolute_difference_in_changes_between_members_as_percent_of_their_mean_size": 63.2}, "rev-vdW-DF2 against r²SCAN+rVV10": {"on_each_member's_sign": {"agree": 2, "disagree": 0}, "on_each_pair's_order": {"agree": 1, "disagree": 0}, "mean_difference": -0.235, "mean_absolute_difference_as_percent_of_the_mean_size": 17.9, "mean_absolute_difference_in_changes_between_members_as_percent_of_their_mean_size": 36.8}, "ωB97M-V against r²SCAN+rVV10": {"on_each_member's_sign": {"agree": 2, "disagree": 0}, "on_each_pair's_order": {"agree": 1, "disagree": 0}, "mean_difference": -0.04, "mean_absolute_difference_as_percent_of_the_mean_size": 3.0, "mean_absolute_difference_in_changes_between_members_as_percent_of_their_mean_size": 10.5}, "RPBE against r²SCAN+rVV10": {"on_each_member's_sign": {"agree": 2, "disagree": 0}, "on_each_pair's_order": {"agree": 0, "disagree": 0, "too_close_to_tell": 1}, "mean_difference": -0.31, "mean_absolute_difference_as_percent_of_the_mean_size": 23.6, "mean_absolute_difference_in_changes_between_members_as_percent_of_their_mean_size": 105.3}}}, {"quantity": "the saddle's energy from the gas, in eV", "methods_and_checks": ["A model of a step in thermal atomic layer etching. Materials and reagents are varied systematically, so this pair needn't be a known or workable etch. A star marks what is bound to the surface. Each gas is the one written molecule, though some would condense or form dimers, as those of Al and Ga do strongly. Plane-wave PAW DFT on slabs in the DFT code, with no zero-point terms. A learned potential proposed the structures, r²SCAN+rVV10 converged them, and any other method is a single point on those. This sort missed our check against the temperatures at which chlorosilanes begin to exchange Cl for F on fluoride powders, which tests only an order. Over 14 cases, the path's highest point over the free reagent in r²SCAN+rVV10 put 16 of 22 like pairs (73%) in the measured order, where the mark was 75% and chance gives 50%. No other reagent or sort of surface was tested. Si(CH₃)₄, which doesn't react, lay above SiCl₄ on 5 of the 5 fluorides that have both values, where the mark was 5 of 6. No single step's measured barrier was found. RPBE has no dispersion term, so can put a state that dispersion binds, as it does a large adsorbed molecule, far too high. The methods' agreement is therefore also counted without it. A search with twice the effort and another seed led DFT to a highest saddle or a product over 0.1 eV lower in 8 of 28 repeated cases (by up to 1.19 eV), and to another sort of outcome in 3. On bare oxides alone, it found a lower one in 4 of 7. "], "members": [{"member": "MgF₂", "note": "F* + SiCl(CH₃)₃ → Cl* + SiF(CH₃)₃. Si goes to a bridging F that isn't bonded to that Mg atom. Once the gas had left, the ligand moved to another atom.", "r²SCAN+rVV10": -0.07, "HSE06-D3(BJ)": -0.1, "rev-vdW-DF2": 0.05, "RPBE": 1.01, "ωB97M-V": -0.08}, {"member": "ZnF₂", "note": "F* + SiCl(CH₃)₃ → Cl* + SiF(CH₃)₃. Si goes to a bridging F that isn't bonded to that Zn atom.", "r²SCAN+rVV10": -0.2, "HSE06-D3(BJ)": -0.11, "rev-vdW-DF2": -0.03, "RPBE": 1.01, "ωB97M-V": -0.16}], "agreement": {"margin": 0.03, "all methods but RPBE": {"on_each_member's_sign": {"agree": 0, "disagree": 1, "too_close_to_tell": 1}, "on_each_pair's_order": {"agree": 0, "disagree": 0, "too_close_to_tell": 1}}, "all methods": {"on_each_member's_sign": {"agree": 0, "disagree": 2}, "on_each_pair's_order": {"agree": 0, "disagree": 0, "too_close_to_tell": 1}}, "HSE06-D3(BJ) against r²SCAN+rVV10": {"on_each_member's_sign": {"agree": 2, "disagree": 0}, "on_each_pair's_order": {"agree": 0, "disagree": 0, "too_close_to_tell": 1}, "mean_difference": 0.03, "mean_absolute_difference_as_percent_of_the_mean_size": 44.4, "mean_absolute_difference_in_changes_between_members_as_percent_of_their_mean_size": 92.3}, "rev-vdW-DF2 against r²SCAN+rVV10": {"on_each_member's_sign": {"agree": 0, "disagree": 1, "too_close_to_tell": 1}, "on_each_pair's_order": {"agree": 1, "disagree": 0}, "mean_difference": 0.145, "mean_absolute_difference_as_percent_of_the_mean_size": 107.4, "mean_absolute_difference_in_changes_between_members_as_percent_of_their_mean_size": 38.5}, "ωB97M-V against r²SCAN+rVV10": {"on_each_member's_sign": {"agree": 2, "disagree": 0}, "on_each_pair's_order": {"agree": 1, "disagree": 0}, "mean_difference": 0.015, "mean_absolute_difference_as_percent_of_the_mean_size": 18.5, "mean_absolute_difference_in_changes_between_members_as_percent_of_their_mean_size": 38.5}, "RPBE against r²SCAN+rVV10": {"on_each_member's_sign": {"agree": 0, "disagree": 2}, "on_each_pair's_order": {"agree": 0, "disagree": 0, "too_close_to_tell": 1}, "mean_difference": 1.15, "mean_absolute_difference_as_percent_of_the_mean_size": 848.1, "mean_absolute_difference_in_changes_between_members_as_percent_of_their_mean_size": 100.0}}}, {"quantity": "the adsorption energy, in eV", "methods_and_checks": ["A model of a step in thermal atomic layer etching. Materials and reagents are varied systematically, so this pair needn't be a known or workable etch. A star marks what is bound to the surface. Each gas is the one written molecule, though some would condense or form dimers, as those of Al and Ga do strongly. Plane-wave PAW DFT on slabs in the DFT code, with no zero-point terms. A learned potential proposed the structures, r²SCAN+rVV10 converged them, and any other method is a single point on those. This sort missed our check against the temperatures at which chlorosilanes begin to exchange Cl for F on fluoride powders, which tests only an order. Over 14 cases, the path's highest point over the free reagent in r²SCAN+rVV10 put 16 of 22 like pairs (73%) in the measured order, where the mark was 75% and chance gives 50%. No other reagent or sort of surface was tested. Si(CH₃)₄, which doesn't react, lay above SiCl₄ on 5 of the 5 fluorides that have both values, where the mark was 5 of 6. No single step's measured barrier was found. RPBE has no dispersion term, so can put a state that dispersion binds, as it does a large adsorbed molecule, far too high. The methods' agreement is therefore also counted without it. A search with twice the effort and another seed led DFT to a highest saddle or a product over 0.1 eV lower in 8 of 28 repeated cases (by up to 1.19 eV), and to another sort of outcome in 3. On bare oxides alone, it found a lower one in 4 of 7. "], "members": [{"member": "MgF₂", "note": "F* + SiCl(CH₃)₃ → Cl* + SiF(CH₃)₃. Once the gas had left, the ligand moved to another atom.", "r²SCAN+rVV10": -1.03, "HSE06-D3(BJ)": -1.09, "rev-vdW-DF2": -0.86, "RPBE": 0.01, "ωB97M-V": -1.02}, {"member": "ZnF₂", "note": "F* + SiCl(CH₃)₃ → Cl* + SiF(CH₃)₃.", "r²SCAN+rVV10": -1.13, "HSE06-D3(BJ)": -1.03, "rev-vdW-DF2": -0.89, "RPBE": 0.14, "ωB97M-V": -1.05}], "agreement": {"margin": 0.03, "all methods but RPBE": {"on_each_member's_sign": {"agree": 2, "disagree": 0}, "on_each_pair's_order": {"agree": 0, "disagree": 1}}, "all methods": {"on_each_member's_sign": {"agree": 0, "disagree": 1, "too_close_to_tell": 1}, "on_each_pair's_order": {"agree": 0, "disagree": 1}}, "HSE06-D3(BJ) against r²SCAN+rVV10": {"on_each_member's_sign": {"agree": 2, "disagree": 0}, "on_each_pair's_order": {"agree": 0, "disagree": 1}, "mean_difference": 0.02, "mean_absolute_difference_as_percent_of_the_mean_size": 7.4, "mean_absolute_difference_in_changes_between_members_as_percent_of_their_mean_size": 160.0}, "rev-vdW-DF2 against r²SCAN+rVV10": {"on_each_member's_sign": {"agree": 2, "disagree": 0}, "on_each_pair's_order": {"agree": 0, "disagree": 0, "too_close_to_tell": 1}, "mean_difference": 0.205, "mean_absolute_difference_as_percent_of_the_mean_size": 19.0, "mean_absolute_difference_in_changes_between_members_as_percent_of_their_mean_size": 70.0}, "ωB97M-V against r²SCAN+rVV10": {"on_each_member's_sign": {"agree": 2, "disagree": 0}, "on_each_pair's_order": {"agree": 0, "disagree": 0, "too_close_to_tell": 1}, "mean_difference": 0.045, "mean_absolute_difference_as_percent_of_the_mean_size": 4.2, "mean_absolute_difference_in_changes_between_members_as_percent_of_their_mean_size": 70.0}, "RPBE against r²SCAN+rVV10": {"on_each_member's_sign": {"agree": 0, "disagree": 1, "too_close_to_tell": 1}, "on_each_pair's_order": {"agree": 0, "disagree": 1}, "mean_difference": 1.16, "mean_absolute_difference_as_percent_of_the_mean_size": 106.9, "mean_absolute_difference_in_changes_between_members_as_percent_of_their_mean_size": 230.0}}}, {"quantity": "the reaction energy, in eV", "methods_and_checks": ["A model of a step in thermal atomic layer etching. Materials and reagents are varied systematically, so this pair needn't be a known or workable etch. A star marks what is bound to the surface. Each gas is the one written molecule, though some would condense or form dimers, as those of Al and Ga do strongly. Plane-wave PAW DFT on slabs in the DFT code, with no zero-point terms. A learned potential proposed the structures, r²SCAN+rVV10 converged them, and any other method is a single point on those. This sort missed our check against the temperatures at which chlorosilanes begin to exchange Cl for F on fluoride powders, which tests only an order. Over 14 cases, the path's highest point over the free reagent in r²SCAN+rVV10 put 16 of 22 like pairs (73%) in the measured order, where the mark was 75% and chance gives 50%. No other reagent or sort of surface was tested. Si(CH₃)₄, which doesn't react, lay above SiCl₄ on 5 of the 5 fluorides that have both values, where the mark was 5 of 6. No single step's measured barrier was found. RPBE has no dispersion term, so can put a state that dispersion binds, as it does a large adsorbed molecule, far too high. The methods' agreement is therefore also counted without it. A search with twice the effort and another seed led DFT to a highest saddle or a product over 0.1 eV lower in 8 of 28 repeated cases (by up to 1.19 eV), and to another sort of outcome in 3. On bare oxides alone, it found a lower one in 4 of 7. "], "members": [{"member": "MgF₂", "note": "F* + SiCl(CH₃)₃ → Cl* + SiF(CH₃)₃. Once the gas had left, the ligand moved to another atom. A first search with the ligand held on the reacting atom put it 0.5 eV higher in r²SCAN+rVV10.", "r²SCAN+rVV10": -0.05, "HSE06-D3(BJ)": -0.07, "rev-vdW-DF2": 0.06, "RPBE": 0.18, "ωB97M-V": -0.06}, {"member": "ZnF₂", "note": "F* + SiCl(CH₃)₃ → Cl* + SiF(CH₃)₃. The surface after is in the lowest form that was found with the ligand on that atom, and not the path's own.", "r²SCAN+rVV10": -0.65, "rev-vdW-DF2": -0.65, "RPBE": -0.43, "HSE06-D3(BJ)": -0.6, "ωB97M-V": -0.67}], "agreement": {"margin": 0.03, "all methods but RPBE": {"on_each_member's_sign": {"agree": 1, "disagree": 1}, "on_each_pair's_order": {"agree": 1, "disagree": 0}}, "all methods": {"on_each_member's_sign": {"agree": 1, "disagree": 1}, "on_each_pair's_order": {"agree": 1, "disagree": 0}}, "HSE06-D3(BJ) against r²SCAN+rVV10": {"on_each_member's_sign": {"agree": 2, "disagree": 0}, "on_each_pair's_order": {"agree": 1, "disagree": 0}, "mean_difference": 0.015, "mean_absolute_difference_as_percent_of_the_mean_size": 10.0, "mean_absolute_difference_in_changes_between_members_as_percent_of_their_mean_size": 11.7}, "rev-vdW-DF2 against r²SCAN+rVV10": {"on_each_member's_sign": {"agree": 1, "disagree": 1}, "on_each_pair's_order": {"agree": 1, "disagree": 0}, "mean_difference": 0.055, "mean_absolute_difference_as_percent_of_the_mean_size": 15.7, "mean_absolute_difference_in_changes_between_members_as_percent_of_their_mean_size": 18.3}, "ωB97M-V against r²SCAN+rVV10": {"on_each_member's_sign": {"agree": 2, "disagree": 0}, "on_each_pair's_order": {"agree": 1, "disagree": 0}, "mean_difference": -0.015, "mean_absolute_difference_as_percent_of_the_mean_size": 4.3, "mean_absolute_difference_in_changes_between_members_as_percent_of_their_mean_size": 1.7}, "RPBE against r²SCAN+rVV10": {"on_each_member's_sign": {"agree": 1, "disagree": 1}, "on_each_pair's_order": {"agree": 1, "disagree": 0}, "mean_difference": 0.225, "mean_absolute_difference_as_percent_of_the_mean_size": 64.3, "mean_absolute_difference_in_changes_between_members_as_percent_of_their_mean_size": 1.7}}}]}